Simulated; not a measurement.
{"formula": "La2MgRhO6", "space_group": "P2_1/c", "property": "Raman spectrum", "method": {"name": "harmonic modes at Γ, from force constants by displacements in r²SCAN", "program": "The DFT code, with our own scripts for the modes and their symmetries", "known_error": "In our tests on 11 magnets with a gap, ten of them with a U, half of 62 measured Raman lines were met within 1.2%, and nine in ten within 3.8%."}, "notes": ["Only a few kinds of bond are examined in naming a mode's motion, so it may also stretch others.", "Scattering by magnons is left out.", "The k-points can move a metal's low modes far: in our tests a denser mesh raised one by half in one metal, and made a large imaginary one real in another.", "The remaining notes are on the crystal's structure and ground state.", "r²SCAN can choose the wrong magnetic order, or give one to a crystal that really has none."], "caution": "The crystal's structure or ground state is in some doubt; see the notes after the results.", "structure": {"cell": {"a": 5.583, "b": 5.622, "c": 9.594, "beta": 125.21}, "sites": [["La", "4e", 0.2393, 0.0389, 0.7487], ["Mg", "2a", 0, 0, 0], ["Rh", "2d", 0.5, 0, 0.5], ["O", "4e", 0.1672, 0.2113, 0.4549], ["O", "4e", 0.2532, 0.7176, 0.459], ["O", "4e", 0.3319, 0.0162, 0.2538]], "relaxed_in": "r²SCAN", "starting_structure": "a measured one from the Crystallography Open Database"}, "values": {"lines_allowed_by_symmetry": 24, "strongest_line_cm-1": null, "strongest_line_percent_of_area": null, "strongest_line_efficiency_1e-9_per_cm_per_sr": null, "total_efficiency_1e-9_per_cm_per_sr": null, "lines": [{"frequency_cm-1": 87, "symmetry": "Ag", "kinetic_energy_and_motion": "La 91%"}, {"frequency_cm-1": 96, "symmetry": "Bg", "kinetic_energy_and_motion": "La 97%"}, {"frequency_cm-1": 126, "symmetry": "Ag", "kinetic_energy_and_motion": "La 78%, O 22%"}, {"frequency_cm-1": 137, "symmetry": "Ag", "kinetic_energy_and_motion": "La 95%"}, {"frequency_cm-1": 142, "symmetry": "Bg", "kinetic_energy_and_motion": "La 97%"}, {"frequency_cm-1": 149, "symmetry": "Bg", "kinetic_energy_and_motion": "La 92%"}, {"frequency_cm-1": 158, "symmetry": "Bg", "kinetic_energy_and_motion": "O 100%"}, {"frequency_cm-1": 186, "symmetry": "Bg", "kinetic_energy_and_motion": "O 100%"}, {"frequency_cm-1": 187, "symmetry": "Ag", "kinetic_energy_and_motion": "O 70%, La 30%"}, {"frequency_cm-1": 249, "symmetry": "Ag", "kinetic_energy_and_motion": "O 99%"}, {"frequency_cm-1": 275, "symmetry": "Ag", "kinetic_energy_and_motion": "O 98%"}, {"frequency_cm-1": 297, "symmetry": "Ag", "kinetic_energy_and_motion": "O 98%"}, {"frequency_cm-1": 306, "symmetry": "Bg", "kinetic_energy_and_motion": "O 93%"}, {"frequency_cm-1": 343, "symmetry": "Bg", "kinetic_energy_and_motion": "O 96%"}, {"frequency_cm-1": 378, "symmetry": "Bg", "kinetic_energy_and_motion": "O 99%"}, {"frequency_cm-1": 380, "symmetry": "Ag", "kinetic_energy_and_motion": "O 100%"}, {"frequency_cm-1": 399, "symmetry": "Ag", "kinetic_energy_and_motion": "O 100%"}, {"frequency_cm-1": 453, "symmetry": "Bg", "kinetic_energy_and_motion": "O 100%"}, {"frequency_cm-1": 524, "symmetry": "Ag", "kinetic_energy_and_motion": "O 100%; stretches Rh–O and Mg–O"}, {"frequency_cm-1": 539, "symmetry": "Ag", "kinetic_energy_and_motion": "O 100%; stretches Rh–O and Mg–O"}, {"frequency_cm-1": 551, "symmetry": "Bg", "kinetic_energy_and_motion": "O 100%; stretches Rh–O"}, {"frequency_cm-1": 561, "symmetry": "Bg", "kinetic_energy_and_motion": "O 100%; stretches Rh–O"}, {"frequency_cm-1": 643, "symmetry": "Bg", "kinetic_energy_and_motion": "O 99%; stretches Rh–O and Mg–O"}, {"frequency_cm-1": 676, "symmetry": "Ag", "kinetic_energy_and_motion": "O 100%; stretches Rh–O and Mg–O"}], "optical_modes_by_where_symmetry_allows_them": {"Raman": "12Ag + 12Bg", "infrared": "17Au + 16Bu"}}, "ground_state": {"method": "r²SCAN", "program": "dft", "energy_above_hull_meV_per_atom": 0, "magnetic_order": "ferromagnetic", "kind_of_order_is_decided_in_this_method": false}, "notes_on_the_results": {"notes": ["The lines' areas aren't calculated. The DFT code gives a magnet's only in a GGA, and in PBEsol without a U this one has no gap, or almost none.", "A separate calculation of its harmonic spectrum, by frozen waves, found no imaginary mode at its own wavevectors.", "The remaining notes are on the crystal's structure and ground state.", "The magnetic order is undecided, since the lowest states are too close to rank with confidence.", "The gap depends on the order: in r²SCAN and on the same k-points, another state, with opposed spins and no net moment, has a gap of 0.28 eV.", "Without a U, the gap in r²SCAN of a compound with moments on an open d shell can be several times too narrow.", "The ground state leaves out spin–orbit coupling, which is strong on Rh, and can change or remove the moments, and with them the order and any gap."]}, "run_times": {"this_property": ["r²SCAN finite-difference Γ-point phonons with their ground state (20 atoms, 350 k-points, spin-polarised): 81 min on 16 vCPUs (Intel Xeon).", "PBEsol single point (20 atoms, 36 k-points, spin-polarised): 19 s on 4 vCPUs (Intel Xeon).", "Together these used 22 vCPU-hours."]}}